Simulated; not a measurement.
{"formula": "ScMgIrPd", "space_group": "P4mm", "property": "relaxed structure and formation energy", "method": {"name": "r²SCAN", "program": "our DFT code", "known_error": "On alloys and other crystals with few anions or none in our tests, it missed measured formation enthalpies by 0.05 eV per atom and volumes by 1.5% on average. Its competing phases and elements may have used any of our builds. Put on one zero, their energies agreed within 0.13 meV per atom in nine of ten, but about one magnetic run in fifty ended in another state."}, "notes": ["A learned potential took the relaxation's first steps, and DFT finished it. No distortion of lower symmetry was looked for, except any that an order of spins or orbitals brings, so the crystal may be unstable against one.", "The values with spin–orbit coupling rest on a further run, with no atom moved. All the others leave it out. In our tests on six compounds, our DFT code and VASP differed by 0.01 eV per atom on average in the coupling's effect on the formation energy.", "The hull is built from a list of measured and predicted phases of these elements, in the same method. Most of those were relaxed by a learned potential and then loosely by DFT, which in a few left the potential's cell as it was.", "In our tests the cohesive energies of 22 transition metals missed by 0.4 eV per atom on average, and a compound carries its elements' errors in proportion.", "The states at the Fermi level are averaged over about 0.1 eV.", "Our list of phases has no other structure of this formula, so none was compared."], "structure": {"cell": {"a": 3.217, "c": 6.247}, "sites": [["Sc", "1a", 0, 0, 0], ["Mg", "1a", 0, 0, 0.4856], ["Ir", "1b", 0.5, 0.5, 0.2401], ["Pd", "1b", 0.5, 0.5, 0.7329]], "relaxed_in": "r²SCAN", "before_relaxation": {"source": "a calculated one from the Open Quantum Materials Database", "space_group": "P4mm", "cell": {"a": 3.243, "c": 6.278}, "sites": [["Sc", "1a", 0, 0, 0], ["Mg", "1a", 0, 0, 0.4857], ["Ir", "1b", 0.5, 0.5, 0.2392], ["Pd", "1b", 0.5, 0.5, 0.733]]}}, "values": {"formation_energy_eV_per_atom": -0.845, "energy_above_hull_meV_per_atom": 74, "cohesive_energy_eV_per_atom": 5.09, "band_gap_eV": 0.0, "states_at_fermi_level_per_eV_per_atom": 0.21, "unenhanced_sommerfeld_coefficient_mJ_per_K2_per_mol_of_atoms": 0.5, "density_g_per_cm3": 9.45, "volume_Å3_per_atom": 16.16, "magnetic_order": "none", "formation_energy_with_spin_orbit_eV_per_atom": -0.832, "band_gap_with_spin_orbit_eV": 0.0, "states_at_fermi_level_with_spin_orbit_per_eV_per_atom": 0.2, "dimensions_of_bonding": 3, "is_polar": true, "nearest_neighbours_Å": {"Sc–Ir": 2.72, "Mg–Ir": 2.74, "Mg–Pd": 2.75}, "neighbours": {"Sc": "4 Ir at 2.72 Å, 4 Pd at 2.82 Å, 2 Mg at 3.03 and 3.21 Å and 4 Sc at 3.22 Å", "Mg": "4 Ir at 2.74 Å, 4 Pd at 2.75 Å, 2 Sc at 3.03 and 3.21 Å and 4 Mg at 3.22 Å", "Ir": "4 Sc at 2.72 Å, 4 Mg at 2.74 Å and 2 Pd at 3.08 and 3.17 Å", "Pd": "4 Mg at 2.75 Å, 4 Sc at 2.82 Å, 2 Ir at 3.08 and 3.17 Å and 4 Pd at 3.22 Å"}, "shortest_distances_of_other_pairs_Å": {"Ir–Ir": 3.22}, "lowest_mixture_of_other_formulas": [{"formula": "ScIr", "space_group": "Pm-3m", "share_of_atoms": 0.5, "formation_energy_eV_per_atom": -1.122, "structure_is_from": "the Materials Project"}, {"formula": "MgPd", "space_group": "Pm-3m", "share_of_atoms": 0.5, "formation_energy_eV_per_atom": -0.717, "structure_is_from": "the Materials Project"}], "energy_above_that_mixture_meV_per_atom": 74}, "notes_on_the_results": {"notes": ["The formation energy is relative to hcp Sc (ferromagnetic in r²SCAN, unlike the real metal; the moments lower that metal by about 40 meV per Sc atom), hcp Mg, fcc Ir and fcc Pd (ferromagnetic in r²SCAN, unlike the real metal; the moments lower that metal by about 10 meV per Pd atom).", "No lower state came from starting with parallel spins.", "Its electrons could fill whole bands, but these overlap the next by at least 0.82 eV."]}, "run_times": {"relaxation_and_ground_state": ["The learned potential PET-MAD, first guess at the structure, which DFT may not use (4 atoms): 10 s on 4 vCPUs (Intel Xeon).", "Our DFT code, r²SCAN single point, 4 runs (4 atoms): from 8 s (128 k-points, spin-polarised) to 13 s (486 k-points, spin-polarised, light settings) on 4 vCPUs (AMD EPYC), summing to 41 s.", "Our DFT code, r²SCAN relaxation (4 atoms, 576 k-points, 6 steps): 14 s on 4 vCPUs (AMD EPYC).", "Our DFT code, r²SCAN relaxation (4 atoms, 3,150 k-points, 6 steps): 13 s on 16 vCPUs (AMD EPYC).", "Our DFT code, r²SCAN single point with band energies (4 atoms, 648 k-points, bands at 306 k-points): 15 s on 4 vCPUs (AMD EPYC).", "Our DFT code, r²SCAN single point with density of states (4 atoms, 2,250 k-points): 19 s on 4 vCPUs (AMD EPYC).", "Our DFT code, r²SCAN+SOC single point with density of states (4 atoms, 2,250 k-points): 24 s on 16 vCPUs (AMD EPYC).", "Together these used 16 vCPU-minutes."]}}